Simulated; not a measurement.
{"formula": "ScAu", "space_group": "Pm-3m", "property": "relaxed structure and ground state", "method": {"name": "MS2", "program": "VASP 6.6.1", "in_general": "The crystal is relaxed with density functional theory in VASP, a plane-wave PAW code, using MS2, a meta-GGA functional, with spin. DFT starts from a learned potential's guess (PET-MAD or PET-OMat) where that lies near the starting structure, and from the starting structure too where the guess goes far. A few collinear magnetic orders are tried wherever a moment survives, and the relaxation keeps the starting symmetry unless such an order lowers it. All this is at 0 K, for perfectly ordered crystals, without zero-point energy, spin–orbit coupling, a Hubbard U or long-range dispersion forces. VASP gives the energies, forces and stresses, and our own optimiser moves the atoms and the cell, with the stress corrected for the finite cutoff. In our tests, runs on one structure settled in states up to 0.17 eV per atom apart, and volumes were up to 8% too small."}, "values": {"volume_Å3_per_atom": 19.14, "density_g_per_cm3": 10.5, "formation_energy_eV_per_atom": -0.826, "band_gap_eV": 0.0, "magnetic_order": "none"}, "structure": {"cell": {"a": 3.37}, "sites": [["Sc", "1a", 0, 0, 0], ["Au", "1b", 0.5, 0.5, 0.5]], "relaxed_in": "MS2", "starting_structure": "a measured one from the Crystallography Open Database", "before_relaxation": {"space_group": "Pm-3m", "cell": {"a": 3.37}, "sites": [["Sc", "1a", 0, 0, 0], ["Au", "1b", 0.5, 0.5, 0.5]]}}, "measured": ["Measured at an unlisted temperature: a = 3.370 Å (Transactions of the Metallurgical Society of AIME 224, 1082, 1962; COD 1510291). The relaxed volume is the same."], "notes_on_the_results": {"notes": ["Relaxed ScAu: space group Pm-3m, 2 atoms in the primitive cell, 19.14 Å³ per atom, 10.50 g/cm³", "Neighbours: Sc has 8 Au at 2.92 Å and 6 Sc at 3.37 Å. Au has 8 Sc at 2.92 Å and 6 Au at 3.37 Å.", "Formation energy: −0.826 eV per atom, from hcp Sc (space group P6_3/mmc, ferromagnetic in MS2, unlike the real metal) and fcc Au (space group Fm-3m).", "Magnetism: no moments. No lower state came from starting with parallel spins.", "Band gap (MS2): none, so it is a metal. The density of states at the Fermi level, averaged over about 0.1 eV, is 0.60 per eV per atom."]}, "run_times": {"this_calculation": ["VASP, MS2 single point, 3 runs (2 atoms, light settings): from 16 s (11×11×11 k-mesh) to 28 s (11×11×11 k-mesh, spin-polarised) on 4 vCPUs, summing to 66 s.", "The learned potential PET-OMat, finite-difference Hessian to precondition DFT's relaxation, 2 runs (2 atoms): 9 to 11 s each on 4 vCPUs (AMD EPYC).", "VASP, MS2 relaxation, 2 runs (2 atoms): 46 s (1,372 k-points, 2 steps) and 99 s (2,916 k-points, 3 steps) on 4 vCPUs.", "VASP, MS2 single point with band energies (2 atoms, 1,024 k-points, bands at 118 k-points): 64 s on 4 vCPUs (AMD EPYC).", "Together these used 20 vCPU-minutes."]}}